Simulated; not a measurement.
{"formula": "Cs2NiCrSe4", "space_group": "C2/c", "property": "effective masses", "method": {"name": "r²SCAN+rVV10 without spin–orbit coupling or phonons, as the bare bands' conductivity masses, averaged over each edge's carriers at 300 K", "program": "The DFT code and BoltzTraP2 26.3.1"}, "notes": ["A carrier's mass is the harmonic mean over directions.", "The distance to the next band is the least at one k-point, among the states within 0.1 eV of the edge.", "The masses are averaged over magnetic domains.", "The moments are held in their order, which a real crystal may have lost at 300 K. Another order, even of nearly the same energy, can halve or double a heavy mass.", "The remaining notes are on the crystal's structure and ground state.", "r²SCAN's large moments can open a gap in a chalcogenide or pnictide of Fe, Co or Ni that is really a metal, as FeSe is, though a real gap may also be over twice as wide.", "r²SCAN+rVV10 can choose the wrong magnetic order, or give one to a crystal that really has none."], "caution": "Some of these results are doubtful; see the notes after them.", "structure": {"cell": {"a": 14.713, "b": 5.518, "c": 13.432, "beta": 117.16}, "sites": [["Cs", "8f", 0.1808, 0.2461, 0.0993], ["Ni", "4e", 0, 0.0114, 0.25], ["Cr", "4e", 0, 0.498, 0.25], ["Se", "8f", 0.0576, 0.2556, 0.6535], ["Se", "8f", 0.1329, 0.2576, 0.3724]], "relaxed_in": "r²SCAN+rVV10", "starting_structure": "a calculated one from the Alexandria database"}, "values": {"electron_mass_mₑ": 7.6, "electron_masses_by_direction_mₑ": {"along b": 6.5, "at 13° from c": 7.4, "at 13° from the normal to the bc plane": 9.5}, "electron_density_of_states_mass_mₑ": 5.2, "effective_density_of_conduction_states_at_300_K_per_cm3": 3e+20, "distance_to_the_next_conduction_band_of_its_spin_eV": 0.0, "hole_mass_mₑ": 5.1, "hole_masses_by_direction_mₑ": {"at 17° from the normal to the bc plane": 2.9, "at 17° from c": 6.0, "along b": 14}, "hole_density_of_states_mass_mₑ": 5.1, "effective_density_of_valence_states_at_300_K_per_cm3": 2.9e+20, "distance_to_the_next_valence_band_of_its_spin_eV": 0.01}, "ground_state": {"method": "r²SCAN+rVV10", "program": "dft", "energy_above_hull_meV_per_atom": 61, "magnetic_order": "antiferromagnetic"}, "notes_on_the_results": {"notes": ["The gap of these bands, 0.42 eV, is well under HSE06's, 1.44, but HSE06 can overstate the gaps of such compounds, so either may be the nearer.", "The real crystal may be a metal, without these band edges.", "The magnetic cell is twice as large as the crystal's primitive cell. That folds the bands, so the next band can be the same one, brought from another wavevector.", "The remaining notes are on the crystal's structure and ground state.", "The crystal's relaxation began in space group Fddd with 16 atoms in the primitive cell, and didn't keep that symmetry."], "on_the_method": {"known_error": "We have no test on magnets or on bands as narrow as its electrons' and holes', whose masses depend strongly on the functional, and whose real carriers often hop as small polarons."}}, "run_times": {"this_property": ["r²SCAN+rVV10 single point with band energies, 8 runs (32 atoms, 120 k-points, spin-polarised): from 1.7 min (bands at 1 k-point) to 27 min (bands at 294 k-points) on 16 vCPUs, summing to 53 min.", "BoltzTraP2, band interpolation and Boltzmann transport (32 atoms, 22 bands, 347 irreducible k-points): 5 s on 4 vCPUs (AMD EPYC).", "Together these used 14 vCPU-hours."]}}